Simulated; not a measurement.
{"formula": "Ca3Pd3Au", "space_group": "Cmcm", "property": "optical response and colour of a metal", "method": {"name": "r²SCAN", "program": "dft", "known_error": "In our tests on 21 metals, its reflectance near 633 nm missed the measured one by 4 percentage points in the median, but by 19 to 28 in copper, TiN and AuAl₂, and in an earlier test by 38 in VN."}, "notes": ["The spectrum is that of independent particles, without local fields or spin–orbit coupling. The free electrons' damping isn't calculated, but taken as 0.1 eV. The transitions between bands are smeared by 0.1 eV, and their lifetimes, which would smooth peaks and dips, are left out.", "A reflectance is a flat surface's at normal incidence, and the colour is that of its mirror reflection in daylight. They and ε are means over polarisations. The film is free-standing and has that mean ε, and the sunlight is AM1.5G. The sphere is far smaller than the wavelength, and a value for a range is a mean over photon energy.", "The lowest plasmon is taken as the first energy at which ε₁ rises through zero with an ε₂ under 2, or under 5 if that zero is sharp. The strongest peak of energy loss can lie far higher. Over 8 eV ε₁ often grazes zero, so the plasmon can be many eV wide, and another zero could have counted. Its energy hasn't been tested against measurement."], "structure": {"cell": {"a": 4.331, "b": 10.283, "c": 13.991}, "sites": [["Ca", "4c", 0, 0.0232, 0.25], ["Ca", "8f", 0, 0.3027, 0.0996], ["Pd", "4c", 0, 0.7394, 0.25], ["Pd", "8f", 0, 0.4079, 0.5949], ["Au", "4a", 0, 0, 0]], "relaxed_in": "r²SCAN", "starting_structure": "a calculated one from the Alexandria database"}, "values": {"unscreened_plasma_energy_of_free_electrons_eV": 3.41, "least_unscreened_plasma_energy_over_polarisations_eV": 3.27, "polarisation_of_plasmon_and_onset": "none, as they are those of the mean ε", "lowest_plasmon_eV": 9.04, "interband_onset_eV": null, "reflectance_percent": {"450 nm": 42, "550 nm": 52, "633 nm": 53, "650 nm": 53}, "permittivity_at_633_nm": {"ε1": -3.8, "ε2": 12}, "interband_ε2": {"0.5 eV": 52, "0.75 eV": 33, "1 eV": 37, "1.25 eV": 20, "1.5 eV": 16, "2 eV": 12, "3 eV": 7.3, "5 eV": 4.9}, "plasmonic_quality_−ε1/ε2_at_633_nm": 0.3, "colour_CIELAB": {"L*": 77, "a*": -1, "b*": 10, "C*": 10}, "sunlight_absorbed_by_an_opaque_piece_percent": 43, "daylight_through_a_10_nm_film_percent": 39, "width_of_hyperbolic_range_eV": 0.0, "absorption_of_a_small_sphere_in_water_um2_per_um3": {"400 to 700 nm": 28, "700 to 1350 nm": 7.2}, "mean_interband_ε2_from_800_to_2500_nm": 30}, "ground_state": {"method": "r²SCAN", "program": "dft", "energy_above_hull_meV_per_atom": 44, "magnetic_order": "none"}, "notes_on_the_results": {"notes": ["The free electrons' plasma energy is 3.41 eV (3.3 along a, 3.4 along b and 3.6 along c). With the transitions between bands, the lowest plasmon lies at 9.04 eV, where the mean ε₁ rises through zero and ε₂, with the free electrons' part, is 1.5.", "The mean ε₂ of the transitions between bands is already over 1 at 0.3 eV, the lowest energy that is looked at, so no onset is given. A clear window, in which it stays under 1 just above the plasmon, is looked for only where the plasmon lies under 5 eV.", "At 633 nm, depending on the polarisation, it reflects 54% along a, 48% along b and 57% along c, a contrast of 9 points.", "The absorption of a small sphere of it in water has no strong, clear peak between 0.5 and 5 eV, but rises to 89 μm² per μm³ by 5 eV. The sphere's plasmon needs ε₁ near −3.5 and a small ε₂.", "From 2.61 eV to 4.56 eV, ε₁ is negative for one polarisation and positive for another, and that is the widest of several such stretches. But to count as hyperbolic it has to be larger in size than ε₂ in both, and no such range is 0.05 eV wide. Within that stretch it comes nearest at 3.20 eV, where ε is −1.5 + 7.2i along a, 1.3 + 7.3i along b and −1.6 + 7.2i along c."]}, "run_times": {"this_property": ["r²SCAN single point with independent-particle optics (14 atoms, 240 k-points, 120-point k-mesh for the optics, 253 bands, k·p interpolation between the k-points): 92 s on 16 vCPUs (Intel Xeon)."]}}